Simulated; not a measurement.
{"formula": "InAs2Se6", "space_group": "C2/c", "property": "lattice thermal conductivity", "of": {"temperature_K": 600}, "method": {"name": "the phonons' Boltzmann equation by relaxation times, with three-phonon and isotope scattering but none by electrons, and wave-like tunnelling between branches, on forces from r²SCAN+rVV10", "program": "The DFT code and phono3py 4.13, with our own scripts for the force constants", "known_error": "In our tests near 300 K, some in PBEsol, crystals that were too anharmonic for this method or had imaginary modes came out at 0.3 to 4 times the measured value."}, "notes": ["The crystal is taken as perfectly ordered, and any mixing of its elements on one kind of site, as in a solid solution, would usually lower the conductivity, and greatly if their masses differ widely.", "An element's sites are numbered in the order in which the structure lists them.", "The supercells' electrons are smeared by 0.2 eV, which weakens any anomaly that comes from the Fermi surface.", "Wavevectors q are in the reciprocal axes of the conventional cell."], "caution": "Some of these results are doubtful; see the notes after them.", "values": {"conductivity_W_per_m_K": null}, "structure": {"cell": {"a": 13.681, "b": 12.244, "c": 7.869, "beta": 123.3}, "sites": [["In", "4e", 0, 0.1503, 0.25], ["As", "8f", 0.1968, 0.4039, 0.4884], ["Se", "8f", 0.0636, 0.4476, 0.9856], ["Se", "8f", 0.1388, 0.2501, 0.5955], ["Se", "8f", 0.1415, 0.0445, 0.1855]], "relaxed_in": "r²SCAN+rVV10", "starting_structure": "a calculated one from the Alexandria database"}, "ground_state": {"method": "r²SCAN+rVV10", "program": "dft", "energy_above_hull_meV_per_atom": 109, "magnetic_order": "none"}, "notes_on_the_results": {"notes": ["The conductivity isn't settled, since the fitted force constants give imaginary phonons, among them one of 7i cm⁻¹ at the zone-boundary point q = (1, 0, 0) (in the Brillouin zone of C2/c), with 79% of its kinetic energy on Se (58% on Se3 and 11% on Se1) and 13% on In, which may be the fit's error or a real instability.", "With the imaginary modes simply left out, phono3py gives 0.30 W/(m K) at 600 K, as a mean over directions, with principal values from 0.19 to 0.50. That is by relaxation times and tunnelling, and without four-phonon scattering. It may be far off, and counts as no value. In our test in DFT, five real crystals with modes of up to 110i cm⁻¹ came out at 0.3 to 1.9 times their measured conductivities.", "In r²SCAN+rVV10 the crystal has no gap, or one of under 0.1 eV. Heat that electrons carry, which is most of a good metal's, is left out, and so is their scattering of phonons. In our test, InAs, InSb and black phosphorus, whose calculated gaps are under 0.1 eV, came within 13% of their measured conductivities. Cu, TiC and θ-TaN came within 15% of the lattice's part in published calculations that have that scattering, but W was 4 times as high. Al was about 2 to 3.5 times as high as published even without it. TiN, HfN, TaC and NbC, which were checked for their high values, were 4 to 9 times as high as published lattice parts.", "Its harmonic spectrum, by frozen waves, leaves it unsettled whether any mode is imaginary. The lowest came out at 40i cm⁻¹ at Γ. This metal's bands cross so steeply that the k-mesh of its ground state shows a gap. In our test on such a metal, KMo₃Se₃, a strongly imaginary mode vanished with three times the k-points along its chains.", "The remaining notes are on the crystal's structure and ground state.", "The crystal's relaxation moved far from the starting structure.", "The ground state's bands, in r²SCAN+rVV10, touch or overlap only slightly, and that functional can close a real gap."]}, "run_times": {"this_property": ["Drawing of randomly displaced supercells: 2 s on 4 vCPUs (AMD EPYC).", "r²SCAN+rVV10 single point, 82 runs: from 39 s (54 atoms, 16 k-points) to 2.1 min (90 atoms, 12 k-points) on 16 vCPUs (AMD EPYC), summing to 95 min.", "phono3py, harmonic phonons, after a fit of force constants to given forces (18 atoms, 350 q-points): 88 s on 16 vCPUs (AMD EPYC).", "phono3py, phonon Boltzmann transport by relaxation times with three-phonon scattering, after a fit of force constants to given forces (18 atoms, 350 q-points): 3.5 min on 16 vCPUs (AMD EPYC).", "Together these used 27 vCPU-hours."]}}